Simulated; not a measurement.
{"material": "amorphous Ga₀.₉Y₀.₁O₀.₉₁N₀.₃₉ on monolayer WSe₂", "family": "amorphous insulators on monolayer channels", "design": {"channel": "WSe2", "host": "Ga", "guest": "Y", "share": 0.1, "nitrogen": 0.3}, "what": "one cell of amorphous Ga₀.₉Y₀.₁O₀.₉₁N₀.₃₉", "formula": "Ga48Y5N21O48", "method": "Quenched from the melt with the learned potential PET-MAD, which also gave the vibrations, and relaxed with its cell in r²SCAN (our DFT code). The gap with vibrations is from one snapshot, so its difference from the gap at rest is noisy. A gap is at Γ. It passes over one filled level for every 20 anions, and up to as many empty ones that are spread over fewer than ten atoms. The optical permittivity is from r²SCAN in VASP.", "check_against_measurements": {"summary": "This method failed its check, against 20 barriers for holes by photoemission on MoS₂ and WS₂ of one or more layers. A change of insulator was 1.31 eV off (root mean square), where 0.5 was allowed and predicting no change gives 1.28. The values were 1.0 eV off, and the worst, one each of TiO₂ and ZnO, 2.5 eV. Three changes of channel on silica were 0.95 eV off, against 0.57. Six conduction edges by internal photoemission were from 0.4 eV too low to 1.4 eV too high. These figures are from before hydrogen was tethered to the anions in the melt. The channel's gap, which the barrier for electrons subtracts, is unchecked, as are the density, the permittivity and the bonds.", "properties": {}}, "caveats": ["By our own rule, a cell is partly crystallised if its cations' strongest Bragg peak is over half a perfect crystal's. Glassy ones have 0.15 to 0.4 of it, and some lie between.", "The hybrid's gaps of these glasses can miss those of real films by about 2 eV either way. Silica's is 9.9 eV against a measured 8.9 (Afanas'ev and Stesmans, 2000)."], "quench_ps": 14.4, "partly_crystallised": false, "density_g_cm3": 5.189, "optical_permittivity_zz": 4.205, "gap_ev": {"r2scan": 2.017, "hse06": 2.983, "dielectric_dependent_pbe0": 3.602, "dielectric_dependent_pbe0_with_vibrations": 3.53}, "cations": {"Ga": {"anions_around": 4.271, "median_bond_angstrom": 1.911}, "Y": {"anions_around": 6.6, "median_bond_angstrom": 2.352}}, "largest_force_left_ev_angstrom": 0.034, "structure_from_learned_potential": {"lattice_angstrom": [[11.607, 0.0, 0.0], [0.0, 11.607, 0.0], [0.0, 0.0, 11.607]], "sites_fractional": [["Ga", 0.5868, 0.6764, 0.3056], ["Ga", 0.7651, 0.8047, 0.3785], ["O", 0.8296, 0.5441, 0.7712], ["Ga", 0.035, 0.1655, 0.2859], ["N", 0.5588, 0.3094, 0.2516], ["N", 0.0665, 0.879, 0.5486], ["N", 0.7485, 0.9648, 0.3255], ["Ga", 0.6487, 0.4707, 0.4972], ["Ga", 0.9136, 0.8643, 0.5912], ["N", 0.1107, 0.7278, 0.3556], ["Ga", 0.5152, 0.2851, 0.8438], ["N", 0.3275, 0.1442, 0.1669], ["Ga", 0.4388, 0.9665, 0.4886], ["N", 0.1235, 0.4438, 0.7595], ["N", 0.4156, 0.145, 0.4407], ["N", 0.3209, 0.005, 0.6154], ["Ga", 0.5432, 0.2324, 0.3941], ["Ga", 0.357, 0.681, 0.1173], ["N", 0.0541, 0.2191, 0.1237], ["Ga", 0.7349, 0.779, 0.1014], ["O", 0.8635, 0.8352, 0.7434], ["O", 0.5538, 0.3462, 0.5192], ["O", 0.2358, 0.9754, 0.3014], ["O", 0.2359, 0.3558, 0.0583], ["Ga", 0.0871, 0.7218, 0.5167], ["Ga", 0.0863, 0.6244, 0.2285], ["O", 0.3509, 0.5995, 0.9659], ["O", 0.7338, 0.4403, 0.088], ["Ga", 0.0263, 0.3662, 0.8548], ["O", 0.3123, 0.806, 0.7788], ["O", 0.7662, 0.7215, 0.952], ["Ga", 0.0833, 0.3837, 0.1126], ["Ga", 0.7981, 0.0847, 0.4355], ["Y", 0.3032, 0.6566, 0.3823], ["O", 0.5551, 0.0065, 0.5995], ["Ga", 0.3204, 0.7026, 0.656], ["O", 0.0905, 0.4563, 0.2525], ["N", 0.2156, 0.6235, 0.5638], ["Ga", 0.6994, 0.9929, 0.669], ["Ga", 0.8295, 0.5522, 0.2078], ["O", 0.4645, 0.5068, 0.1265], ["O", 0.5822, 0.5282, 0.8936], ["O", 0.4156, 0.7734, 0.5372], ["Ga", 0.0426, 0.1249, 0.8056], ["O", 0.6535, 0.3548, 0.7447], ["Ga", 0.5893, 0.4531, 0.038], ["O", 0.9461, 0.04, 0.9199], ["Ga", 0.1066, 0.5061, 0.6134], ["O", 0.8588, 0.8891, 0.102], ["O", 0.6962, 0.9664, 0.8305], ["N", 0.6638, 0.587, 0.612], ["N", 0.3452, 0.8359, 0.0681], ["Y", 0.2043, 0.8598, 0.9272], ["Ga", 0.9127, 0.3718, 0.4191], ["O", 0.4795, 0.0101, 0.9256], ["Ga", 0.1027, 0.8846, 0.3034], ["O", 0.6486, 0.2195, 0.9125], ["O", 0.8168, 0.9865, 0.5608], ["O", 0.2596, 0.2748, 0.6226], ["Ga", 0.4889, 0.8745, 0.0138], ["Ga", 0.3687, 0.1613, 0.5981], ["Ga", 0.4634, 0.6394, 0.8596], ["O", 0.0697, 0.1288, 0.6405], ["Ga", 0.1179, 0.2421, 0.54], ["N", 0.1642, 0.2165, 0.3764], ["Ga", 0.1816, 0.3851, 0.3657], ["Ga", 0.4723, 0.2133, 0.1465], ["O", 0.8098, 0.4458, 0.5198], ["O", 0.8519, 0.7471, 0.4972], ["Y", 0.6632, 0.0544, 0.9983], ["O", 0.6305, 0.8197, 0.6866], ["N", 0.8431, 0.4079, 0.279], ["O", 0.4697, 0.93, 0.3403], ["O", 0.3764, 0.3757, 0.8411], ["N", 0.9532, 0.6364, 0.1339], ["O", 0.3268, 0.4559, 0.3582], ["N", 0.7368, 0.6898, 0.241], ["O", 0.45, 0.622, 0.7056], ["O", 0.9118, 0.199, 0.3957], ["O", 0.5739, 0.096, 0.1608], ["Ga", 0.9292, 0.1751, 0.0195], ["Ga", 0.565, 0.7157, 0.5838], ["N", 0.8037, 0.1555, 0.1238], ["Ga", 0.9646, 0.8956, 0.85], ["Ga", 0.2871, 0.9717, 0.1446], ["Ga", 0.1608, 0.979, 0.6298], ["O", 0.1046, 0.9692, 0.7868], ["O", 0.2402, 0.6146, 0.1935], ["Ga", 0.3547, 0.4374, 0.9977], ["Ga", 0.7674, 0.2484, 0.8109], ["O", 0.5689, 0.5301, 0.371], ["O", 0.6754, 0.1779, 0.4663], ["O", 0.2064, 0.0287, 0.0117], ["O", 0.4868, 0.3212, 0.013], ["O", 0.1544, 0.2286, 0.8733], ["O", 0.537, 0.7781, 0.8886], ["O", 0.7373, 0.1544, 0.6873], ["O", 0.4417, 0.6918, 0.2571], ["Y", 0.9254, 0.6099, 0.9241], ["Ga", 0.5915, 0.9641, 0.2518], ["Ga", 0.6732, 0.513, 0.7591], ["O", 0.4858, 0.1983, 0.7086], ["N", 0.6162, 0.8825, 0.1094], ["Ga", 0.9877, 0.7932, 0.0851], ["N", 0.0289, 0.7721, 0.928], ["Ga", 0.2411, 0.3348, 0.7699], ["O", 0.9897, 0.6187, 0.6048], ["Ga", 0.4674, 0.4444, 0.2786], ["Ga", 0.8483, 0.0128, 0.2042], ["Ga", 0.2955, 0.1282, 0.3305], ["Ga", 0.7033, 0.8049, 0.8295], ["N", 0.0663, 0.3939, 0.4931], ["N", 0.9192, 0.2477, 0.8616], ["O", 0.1192, 0.8487, 0.1463], ["O", 0.008, 0.4483, 0.9898], ["O", 0.9927, 0.0091, 0.2823], ["Ga", 0.6204, 0.2352, 0.6165], ["Ga", 0.206, 0.184, 0.0517], ["O", 0.6213, 0.7619, 0.4359], ["Ga", 0.75, 0.3066, 0.1935], ["Ga", 0.8341, 0.5939, 0.5997], ["Y", 0.4616, 0.9331, 0.755]]}, "structure_after_r2scan": {"lattice_angstrom": [[11.798, -0.282, -0.095], [-0.282, 11.38, 0.091], [-0.095, 0.091, 11.577]], "sites_fractional": [["Ga", 0.5874, 0.6694, 0.3165], ["Ga", 0.7634, 0.8082, 0.3806], ["O", 0.8304, 0.5497, 0.7763], ["Ga", 0.0373, 0.1699, 0.2846], ["N", 0.5125, 0.3213, 0.2538], ["N", 0.0691, 0.8885, 0.5227], ["N", 0.7485, 0.9658, 0.3177], ["Ga", 0.646, 0.4598, 0.5122], ["Ga", 0.9203, 0.8807, 0.5752], ["N", 0.1003, 0.7189, 0.3566], ["Ga", 0.5242, 0.285, 0.8362], ["N", 0.3172, 0.1247, 0.1698], ["Ga", 0.4419, 0.9654, 0.4878], ["N", 0.1369, 0.4474, 0.7563], ["N", 0.4152, 0.1376, 0.4426], ["N", 0.3208, 0.0031, 0.6175], ["Ga", 0.5358, 0.2404, 0.3892], ["Ga", 0.3579, 0.6663, 0.1114], ["N", 0.0582, 0.213, 0.1182], ["Ga", 0.7295, 0.7838, 0.1066], ["O", 0.866, 0.8708, 0.7257], ["O", 0.5549, 0.3259, 0.5318], ["O", 0.2388, 0.9598, 0.3223], ["O", 0.2449, 0.347, 0.0569], ["Ga", 0.0828, 0.721, 0.5164], ["Ga", 0.0817, 0.6186, 0.2289], ["O", 0.3423, 0.5907, 0.956], ["O", 0.7385, 0.4414, 0.0826], ["Ga", 0.035, 0.3701, 0.8494], ["O", 0.319, 0.8087, 0.7783], ["O", 0.7572, 0.7184, 0.9603], ["Ga", 0.0979, 0.3795, 0.1042], ["Ga", 0.7931, 0.0903, 0.4238], ["Y", 0.2979, 0.6808, 0.379], ["O", 0.5695, 0.0139, 0.5983], ["Ga", 0.3258, 0.7095, 0.6544], ["O", 0.0908, 0.4488, 0.2448], ["N", 0.2157, 0.6363, 0.5619], ["Ga", 0.7242, 0.9778, 0.6823], ["Ga", 0.826, 0.5618, 0.2162], ["O", 0.4627, 0.5089, 0.1144], ["O", 0.5806, 0.5277, 0.8978], ["O", 0.4239, 0.7866, 0.5413], ["Ga", 0.0487, 0.1231, 0.7979], ["O", 0.6534, 0.358, 0.7454], ["Ga", 0.5893, 0.443, 0.0461], ["O", 0.9618, 0.0396, 0.9149], ["Ga", 0.1101, 0.5105, 0.6121], ["O", 0.8607, 0.8895, 0.102], ["O", 0.702, 0.9659, 0.8483], ["N", 0.6659, 0.5877, 0.6169], ["N", 0.3381, 0.8268, 0.0706], ["Y", 0.2064, 0.8519, 0.9155], ["Ga", 0.9109, 0.3746, 0.4238], ["O", 0.4797, 0.015, 0.9301], ["Ga", 0.0936, 0.8867, 0.3297], ["O", 0.6568, 0.2261, 0.9121], ["O", 0.8152, 0.992, 0.5483], ["O", 0.2623, 0.2776, 0.6177], ["Ga", 0.4792, 0.8773, 0.0206], ["Ga", 0.3655, 0.1642, 0.5962], ["Ga", 0.4607, 0.6313, 0.8587], ["O", 0.0701, 0.1263, 0.6348], ["Ga", 0.1196, 0.2443, 0.5364], ["N", 0.1676, 0.2182, 0.3763], ["Ga", 0.1794, 0.3921, 0.3663], ["Ga", 0.4586, 0.2076, 0.1498], ["O", 0.809, 0.4478, 0.5207], ["O", 0.8537, 0.7496, 0.4969], ["Y", 0.6564, 0.0646, 0.005], ["O", 0.6335, 0.8223, 0.6977], ["N", 0.8462, 0.4137, 0.2809], ["O", 0.4729, 0.9217, 0.3408], ["O", 0.3849, 0.3726, 0.8338], ["N", 0.9494, 0.6411, 0.1386], ["O", 0.3152, 0.478, 0.3677], ["N", 0.7328, 0.6918, 0.2471], ["O", 0.4517, 0.6261, 0.7026], ["O", 0.9128, 0.2048, 0.3892], ["O", 0.5758, 0.1084, 0.1705], ["Ga", 0.9361, 0.1723, 0.0064], ["Ga", 0.5683, 0.7158, 0.5903], ["N", 0.8155, 0.1557, 0.1153], ["Ga", 0.9663, 0.8933, 0.8449], ["Ga", 0.2644, 0.9521, 0.1493], ["Ga", 0.1635, 0.9797, 0.6232], ["O", 0.1067, 0.9604, 0.776], ["O", 0.233, 0.6262, 0.1928], ["Ga", 0.3635, 0.4272, 0.9899], ["Ga", 0.7686, 0.2564, 0.8029], ["O", 0.569, 0.5213, 0.3835], ["O", 0.6719, 0.1779, 0.445], ["O", 0.2079, 0.0195, 0.9988], ["O", 0.4877, 0.3103, 0.0098], ["O", 0.1564, 0.2294, 0.8676], ["O", 0.5256, 0.7771, 0.898], ["O", 0.7388, 0.1496, 0.6872], ["O", 0.4433, 0.6656, 0.26], ["Y", 0.9134, 0.6037, 0.9399], ["Ga", 0.5914, 0.9663, 0.253], ["Ga", 0.6744, 0.5164, 0.7665], ["O", 0.4823, 0.1792, 0.7167], ["N", 0.6111, 0.8833, 0.1116], ["Ga", 0.99, 0.8011, 0.0877], ["N", 0.0231, 0.7708, 0.9305], ["Ga", 0.2469, 0.3365, 0.765], ["O", 0.9907, 0.6184, 0.6094], ["Ga", 0.4481, 0.4623, 0.2827], ["Ga", 0.8539, 0.013, 0.2023], ["Ga", 0.2918, 0.121, 0.3343], ["Ga", 0.6782, 0.8043, 0.8532], ["N", 0.066, 0.3965, 0.4921], ["N", 0.9212, 0.2513, 0.8523], ["O", 0.1128, 0.8675, 0.1619], ["O", 0.0197, 0.4505, 0.9867], ["O", 0.9901, 0.0113, 0.2906], ["Ga", 0.6107, 0.1844, 0.6025], ["Ga", 0.2053, 0.1717, 0.0518], ["O", 0.6227, 0.7638, 0.4415], ["Ga", 0.7925, 0.3085, 0.1738], ["Ga", 0.8343, 0.5968, 0.6036], ["Y", 0.4624, 0.951, 0.7548]]}, "run_times": ["r²SCAN and HSE06 on the channel in our DFT code, 2 runs (3 to 12 atoms): 24 to 45 s each on 16 vCPUs (AMD EPYC, Intel Xeon).", "melt, quench and vibrations of the glass with PET-MAD, 6 runs (122 atoms): 3,070 to 3,179 s each on 4 vCPUs (AMD EPYC).", "r²SCAN relaxation of the glass in our DFT code, 6 runs (122 atoms): 393 to 597 s each on 16 vCPUs (AMD EPYC).", "levels of the glass in our DFT code, once with HSE06 and twice with dielectric-dependent PBE0, 6 runs (122 atoms): 424 to 635 s each on 16 vCPUs (AMD EPYC).", "melt and quench of the film with PET-MAD, 16 runs (159 atoms): 1,515 to 3,329 s each on 4 vCPUs (AMD EPYC, Intel Xeon).", "relaxation of the sheet on the film with PET-MAD and D3, 16 runs (195 atoms): 482 to 819 s each on 4 vCPUs (AMD EPYC, Intel Xeon).", "r²SCAN+rVV10 relaxation of the stack in our DFT code, 16 runs (195 atoms): 88 to 171 s each on 16 vCPUs (AMD EPYC, Intel Xeon)."]}